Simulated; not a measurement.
{"fragment": "SiH3Cl", "formula": "SiH3Cl", "covered_by": "Br*, 10 in the cell, or 6.5 a nm²", "face": "NbSi₂(10-12)", "about": "Part of a network of reactions for the thermal atomic layer deposition of NbSi2 on itself. The slab was cut from the crystal at rev-vdW-DF2's lattice (a = 4.810, c = 6.607 Å), and is 7.6 Å thick, with its lowest 52% of atoms held and Si outermost. In rev-vdW-DF2 it had the lowest surface energy, by only 1 to 3%, of 24 endings of 6 low-index faces that aren't polar, each in its smallest cell, at chemical potentials midway between those of the film's equilibria with its two neighbouring solids. In rev-vdW-DF2's tests of this slab with Cl, CO and an adatom, a finer k-mesh than the energies' moved an energy of adsorption by up to 0.006 eV (0.5%), a wider cell (where the site was the same) by 0.01 eV (1.0%), and more held layers by 0.03 eV (2.5%), where the percentages are of those energies' mean size.", "method": "Plane-wave PAW DFT in our DFT code. rev-vdW-DF2 made the structures and vibrations, from starts that learned potentials proposed, and r²SCAN+rVV10, optB88-vdW and RPBE are single points on those structures. optB88-vdW is close kin to rev-vdW-DF2, so their agreement shows little. RPBE has no dispersion, so it binds large fragments too weakly, to the slab and to each other. A star marks what is adsorbed. Energies are electronic, with no zero-point energy unless they say so. PET-MAD ran with D3 dispersion. The slab is Nb27Si60, with its lowest 45 atoms held, in a cell of 1.53 nm² by 25 Å, with a dipole correction. Its k-mesh is 2×2 shifted for structures and 3×3 shifted for energies, which are extrapolated from a Gaussian smearing of 0.2 eV. Each energy had a search for lower electronic states. rev-vdW-DF2's also tested for a magnet, and the other methods have spin only where it found one. In a bond or a structure the slab's atoms are marked (s) and the layer's (l), and z is from the slab's highest atom under the layer alone. Atoms count as bonded within 1.22 times the sum of their covalent radii plus 0.1 Å, and hollows of different stacking aren't told apart. Wavenumbers are with the slab held still, so by the reduced mass the stretch of a bond to one of its atoms is too low, by up to about half where that atom is much the lighter. The layer is held still too, so the stretch of a heavy atom's bond to one of its light atoms can be several times too low. The layer's copies are spectators, and whatever the equation names is added to them. Every structure has that same count, which stay whole on the slab but are arranged anew, and its energy is taken against the layer alone, as its own search arranged it, which needn't be the lowest way. What is added can squeeze the spectators into the rest of a small cell, which can cost more than on a wide face at this coverage. Only a metal atom that is added, bare or in a complex, may bond to spectators, and not if one of its ligands is their like. Any other bond to one counts as another species, and so as another step. Whether such a layer would form, or last at a process's temperature, isn't tested here.", "the_layer_alone_in_rev-vdW-DF2": {"copies_by_their_bonds": {"Br to 1 Nb and 1 Si": 6, "Br to 1 Si": 3, "Br to 1 Nb and 2 Si": 1}, "it_rebuilds_the_face": "It moves atoms of the slab by up to about 1.2 Å."}, "known_errors": ["Against 9 binding energies of H, O and small molecules on Ru, Rh and Ir, derived from measurements, the mean absolute error was 0.33 eV (29% of the mean size) in rev-vdW-DF2, 0.49 (43%) in r²SCAN+rVV10, 0.33 (29%) in optB88-vdW and 0.29 (25%) in RPBE. In rev-vdW-DF2, all of them were too strong. RPBE's error is mostly that of NH₃ and two alkanes, which it binds too weakly or not at all. In rev-vdW-DF2, 7 differences between them of over 0.2 eV (0.61 on average) were 25% off, and 100% had the right sign. So rev-vdW-DF2 missed our pass mark (0.2 eV and 25%, with differences under 50% off and 85% right in sign). Trends between faces are barely tested. No measured case had a halogen, a precursor or a large ligand, or was on Mo or a compound.", "That check is of clean faces. Among spectators only two values were checked, water's binding among O on Ru and CO's barrier to burning among O on Rh (with 0.44 of a layer, against the measured 0.5), and the mean absolute error was 0.18 eV (20% of the mean size) in rev-vdW-DF2, 0.33 (37%) in r²SCAN+rVV10, 0.18 (21%) in optB88-vdW and 0.27 (30%) in RPBE. These are too few for a pass.", "A lower arrangement may exist. A fragment that is no step's reactant has seldom had such a start.", "Of 161 random states and tops on covered faces, a search twice as long from another seed found one lower by over 0.1 eV for 29 (18%), by 1.12 eV at most, and only a higher one for 25. It found one for 1 of the 2 that had none.", "In 14 random cases with no spin in the narrower cells, VASP's r²SCAN+rVV10 gave the saddles' heights over their two ends within 0.008 eV of this program's on average (1.0% of their mean size), and 0.04 eV at worst."], "search": "The learned potential PET-MAD relaxed 112 starts, and then 96 changes to the lowest. The starts brought the free molecule down onto the layer or into a hole in it, or took its poses from the clean face, so a lower form may lie behind a barrier. Another learned potential relaxed the lowest again. DFT relaxed 5 of the proposed structures.", "reaction": "SiH3Cl(g) → SiH3Cl*", "its_energy_eV": {"covered": {"rev-vdW-DF2": -0.29, "r²SCAN+rVV10": -0.31, "optB88-vdW": -0.38, "RPBE": 0.22, "range": "0.60 eV, 200% of their mean size (0.09 eV without RPBE)", "signs": "differ, but only by RPBE's"}, "clean": {"rev-vdW-DF2": -1.0, "r²SCAN+rVV10": -1.03, "optB88-vdW": -0.84, "RPBE": -0.22}}, "rise_from_the_clean_face_eV": {"rev-vdW-DF2": 0.71, "r²SCAN+rVV10": 0.73, "optB88-vdW": 0.46, "RPBE": 0.43, "range": "0.30 eV, 52% of their mean size (0.27 eV without RPBE)", "signs": "agree"}, "entrance": {"about": "A rough estimate of what it costs to get through the layer. PET-MAD pressed the molecule through the layer onto the slab and lifted it off in several ways, and DFT relaxed only the highest point of the lowest one or two, with the height of its centre held and springs that keep its bonds from stretching far, which can raise it. A point whose layer then moved by over 0.8 Å is passed over, so the easiest way in may be lower. It lay 2.5 Å from the slab. That is no saddle, it includes any rearranging of the layer, and the factor has no entropy. In rev-vdW-DF2 it takes 1.2 eV/Å to hold it there, so it's on a steep slope, and the top lies elsewhere.", "above_the_free_molecule_eV": {"rev-vdW-DF2": 0.56, "r²SCAN+rVV10": 0.52, "optB88-vdW": 0.53, "RPBE": 1.57, "range": "1.05 eV, 132% of their mean size (0.04 eV without RPBE)", "signs": "agree"}, "°C": [200, 300, 400], "log10_Boltzmann_factor": {"rev-vdW-DF2": [-5.9, -4.9, -4.2], "r²SCAN+rVV10": [-5.5, -4.6, -3.9], "optB88-vdW": [-5.7, -4.7, -4.0], "RPBE": [-16.7, -13.8, -11.7], "range": [11.2, 9.2, 7.8], "range_without_RPBE": [0.4, 0.3, 0.3]}}, "in_rev-vdW-DF2": {"bonded": "it lies clear of the slab", "bonded_on_the_clean_face": "Si to 2 Nb and 1 Si; H to 1 Nb (×2)", "bonds_to_the_slab_Å": "none, and the nearest contact is 3.31 Å", "own_bonds_Å": {"Si1–H2": 1.49, "Si1–H3": 1.48, "Si1–H4": 1.49, "Si1–Cl5": 2.08}, "bader_charge_e": -0.01, "bader_charges_e": {"Si1": 2.68, "H2": -0.64, "H3": -0.65, "H4": -0.64, "Cl5": -0.76}, "work_function_eV": {"the_layer_alone": 4.99, "with_it": 5.07}, "wavenumbers_cm-1": "24 28 38 62 91 192 504 639 661 893 916 922 2181 2197 2216", "to_the_nearest_spectators_Å": ["H3–Br(l) 3.02", "Si1–Br(l) 3.65", "Si1–Br(l) 3.80"], "structure_Å": "Si1 0.00 0.00 3.69; H2 -1.11 -0.89 4.14; H3 0.00 0.16 2.22; H4 -0.05 1.32 4.37; Cl5 1.80 -0.91 4.19; Br(l) -0.30 2.57 0.42; Br(l) -3.03 1.26 2.09; Br(l) -0.92 -2.49 0.97"}, "notes": ["SiH3Cl* is bound differently on the clean face (Si to 2 Nb and 1 Si; H to 1 Nb (×2)), so the two faces' values are of unlike states."], "notes_on_the_results": {"doubts": ["SiH3Cl*, with the layer, moves an atom of the slab by about 1.21 Å, so it doesn't simply lie on the face as that was cut.", "In rev-vdW-DF2 1 of 4 starts of SiH3Cl* on the clean face didn't stay as they were. The lowest of those became SiH2Cl* + H*, 0.10 eV above the given state, which may be short-lived."]}, "run_times": ["a search for a fragment's layers with the learned potential PET-MAD (109 atoms): 3,248 s on 16 vCPUs (AMD EPYC).", "anneals by molecular dynamics, and relaxations with a learned potential, and not DFT (97 atoms): 101 s on one shared H100.", "relaxations with a learned potential, and not DFT, 2 runs (97 to 102 atoms): 2 s each on one shared H100.", "rev-vdW-DF2 relaxation of a slab in our DFT code, 9 runs (97 to 102 atoms): 84 to 387 s each on 16 vCPUs (AMD EPYC, Intel Xeon).", "rev-vdW-DF2 single point on a slab in our DFT code, with a search for lower electronic states, 4 runs (97 to 102 atoms): 35 to 303 s each on 16 vCPUs (AMD EPYC, Intel Xeon).", "a search for a fragment's poses with the learned potential PET-MAD (92 atoms): 336 s on 16 vCPUs (AMD EPYC).", "a search for a fragment's poses among spectators with the learned potential PET-MAD (102 atoms): 1,185 s on 16 vCPUs (AMD EPYC).", "r²SCAN+rVV10 single point on a slab in our DFT code, with a search for lower electronic states, 3 runs (97 to 102 atoms): 147 to 206 s each on 16 vCPUs (AMD EPYC, Intel Xeon).", "optB88-vdW single point on a slab in our DFT code, with a search for lower electronic states, 3 runs (97 to 102 atoms): 50 to 175 s each on 16 vCPUs (AMD EPYC, Intel Xeon).", "RPBE single point on a slab in our DFT code, with a search for lower electronic states, 3 runs (97 to 102 atoms): 38 to 43 s each on 16 vCPUs (AMD EPYC).", "rev-vdW-DF2 force constants of an adsorbate by finite differences in our DFT code (102 atoms): 391 s on 16 vCPUs (AMD EPYC).", "rev-vdW-DF2 relaxation with a molecule's height held in our DFT code, with the learned potential PET-MAD choosing the steps, 2 runs (102 atoms): 81 to 518 s each on 16 vCPUs (AMD EPYC, Intel Xeon)."]}